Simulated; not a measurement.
{"material": "amorphous Sn₆₅In₂₁Zn₁₄ oxide", "family": "amorphous oxide semiconductors", "design": {"base": "Sn", "second": "Zn", "second_percent": 14, "third": "In", "third_percent": 21, "fourth": null, "fourth_percent": 0}, "nominal_atomic_percent": {"In": 7.62, "O": 63.7, "Sn": 23.59, "Zn": 5.08}, "method": "One cell of this glass, which learned potentials quenched from the melt and DFT then relaxed. One cell's values scatter about the glass's. Springs kept the hot anions from pairing. So fast a quench leaves more disorder than a real glass has, and the composition may really crystallise or unmix. VASP then calculated the cells in r²SCAN+rVV10 at one k-point, without spin. A cell counts as relaxed if no force is over 0.15 eV/Å. A learned potential proposes how the ions follow a strain or a field, and directions in which it slides are pinned. That can leave one cell's modulus a fifth too high. The moduli are Voigt's averages, an upper bound. Neighbours are counted within 1.32 times the cation's usual distance to its three nearest anions, and their means are over the cations. The mean bond length averages each kind of bond's median. The formation energy is from the elements' crystals and molecules, whose runs had their own cutoff and k-meshes, with no correction. The electrons' responses are plain r²SCAN's. ε∞ is from our DFT code, by perturbation theory on a 3×3×3 mesh, with the cells as VASP had relaxed them. The ions' part of κ is VASP's, with Born charges from a finite field at one k-point. The spectrum is VASP's, of independent electrons on a 3×3×3 mesh, with the empty bands raised by HSE06's shift. Tauc's line is fitted where α is 30,000 to 200,000 per cm, and no gap is given where it ends well below the cells' lowest transitions. The index is at 633 nm, from our DFT code's ε∞, with that spectrum's dispersion.", "check_against_measurements": {"summary": "Against measurements on dense films and bulk glasses of oxides and oxynitrides, this method's mean error, and its root-mean-square error in a change, were: density 1% low and 5% (45 cases); Young's modulus 18% low and 21% (29 cases); index 1% high and 3% (34 cases); dielectric constant κ 3% low and 37% (76 cases); Tauc gap 13% low and 23% (31 cases, and 1 with no value). Over amorphous materials of all sorts, they were 1% high and 2% for 50 bond lengths, and 1% high and 13% for 53 coordination numbers. No formation energy or thermal conductivity was compared. Those cases had ε∞ from VASP's finite field at one k-point, so the index and κ with our DFT code's ε∞ haven't been compared with measurements.", "properties": {"density": {"bar": "met", "least_change_taken_as_resolved": "12%"}, "Young's modulus": {"bar": "missed, with an error in a change of 21% (23% among films), against a bar of 11% and 64% for predicting no change", "least_change_taken_as_resolved": "26%"}, "refractive index": {"bar": "missed, with an error in a change of 4.1% among films, against a bar of 3.5% and 19% for predicting no change", "least_change_taken_as_resolved": "7%"}, "dielectric constant κ": {"bar": "missed, with an error in a change of 37% (45% among films), against a bar of 15% and 90% for predicting no change", "least_change_taken_as_resolved": "57%"}, "mean bond length": {"bar": "missed, with an error in a change of 2.7% among films, against a bar of 2% and 22% for predicting no change", "least_change_taken_as_resolved": "4%"}, "mean coordination number": {"bar": "missed, with an error in a change of 13% (15% among films), against a bar of 10% and 69% for predicting no change", "least_change_taken_as_resolved": "17%"}}}, "atoms_in_the_cell": {"In": 8, "O": 65, "Sn": 24, "Zn": 5}, "density_g_per_cm3": 6.585, "youngs_modulus_gpa": 133.083, "mean_coordination": 5.649, "mean_bond_length_angstrom": 2.081, "formation_energy_ev_per_atom": -1.756, "static_dielectric_constant": 13.936, "refractive_index": 2.138, "bulk_modulus_gpa": 110.829, "shear_modulus_gpa": 51.191, "electronic_dielectric_constant": 4.331, "hse06_gap_between_levels_at_gamma_ev": 2.295, "failures": [], "structure_from_the_learned_potential": {"cubic_cell_side_angstrom": 10.911, "positions_angstrom": {"In": [[4.984, 5.679, 5.146], [2.092, 5.125, 6.105], [2.37, 3.895, 9.034], [0.456, 9.264, 1.156], [4.317, 10.123, 5.977], [3.458, 8.76, 10.512], [8.02, 0.293, 6.671], [2.012, 8.155, 4.696]], "O": [[5.53, 4.554, 10.384], [5.801, 7.435, 4.134], [1.529, 0.566, 8.444], [3.559, 4.06, 1.797], [6.479, 2.911, 2.119], [1.661, 3.257, 7.117], [2.297, 5.471, 10.304], [4.997, 8.786, 7.331], [1.447, 2.403, 10.257], [10.47, 5.831, 10.232], [0.832, 3.702, 4.681], [6.457, 10.018, 5.569], [2.151, 9.604, 6.28], [9.154, 5.466, 2.899], [6.392, 8.192, 1.462], [8.644, 0.157, 4.548], [0.598, 6.518, 4.944], [1.605, 7.622, 0.489], [8.014, 9.161, 7.611], [7.5, 9.666, 10.17], [3.345, 6.876, 5.868], [9.598, 8.528, 0.253], [7.519, 4.078, 8.199], [8.559, 8.408, 2.984], [8.792, 2.266, 6.316], [6.8, 2.371, 4.868], [3.685, 9.554, 4.022], [1.417, 1.496, 2.248], [9.0, 2.439, 2.695], [5.572, 3.557, 6.668], [3.036, 1.702, 4.133], [6.903, 5.008, 4.569], [10.797, 8.558, 8.664], [4.22, 10.49, 9.567], [6.232, 1.94, 10.39], [5.307, 0.855, 3.591], [2.577, 7.936, 8.766], [9.536, 4.725, 5.951], [0.744, 6.053, 7.532], [4.086, 1.178, 6.533], [3.684, 4.106, 4.697], [0.44, 0.997, 5.994], [6.797, 5.645, 1.873], [0.753, 9.057, 3.286], [10.241, 3.329, 8.445], [10.381, 8.909, 5.871], [8.326, 7.293, 5.346], [1.115, 4.757, 2.26], [3.939, 9.633, 1.511], [7.274, 0.285, 1.572], [3.517, 5.129, 7.78], [9.847, 10.455, 2.116], [8.934, 6.61, 7.992], [4.261, 6.869, 1.031], [3.856, 1.436, 1.004], [5.956, 6.427, 6.884], [3.969, 2.557, 9.355], [9.782, 1.126, 10.907], [6.592, 1.077, 7.977], [8.522, 3.693, 10.897], [1.812, 10.309, 0.033], [5.106, 7.54, 9.626], [2.977, 6.965, 3.146], [7.829, 6.588, 10.171], [9.782, 0.225, 8.086]], "Sn": [[2.503, 5.905, 1.369], [8.043, 9.399, 1.221], [2.114, 3.188, 3.089], [5.871, 2.888, 8.604], [8.783, 8.285, 9.281], [4.616, 8.141, 2.647], [3.528, 0.317, 2.684], [0.994, 6.888, 9.419], [10.655, 2.927, 6.336], [7.61, 3.896, 6.111], [4.8, 2.355, 5.076], [2.86, 0.907, 10.138], [7.346, 1.256, 3.303], [8.965, 4.949, 9.345], [10.076, 6.754, 6.378], [5.02, 3.072, 0.742], [8.129, 4.087, 1.87], [4.179, 7.019, 7.894], [0.454, 10.079, 7.28], [10.756, 1.578, 9.284], [9.87, 9.607, 3.997], [6.046, 6.467, 0.116], [7.632, 6.673, 3.5], [6.773, 8.21, 6.391]], "Zn": [[10.475, 1.412, 1.834], [6.09, 10.665, 9.329], [7.964, 1.561, 0.064], [2.22, 1.396, 6.576], [10.807, 5.186, 3.717]]}}, "structure_relaxed_by_dft": {"cubic_cell_side_angstrom": 10.899, "positions_angstrom": {"In": [[4.976, 5.676, 5.119], [2.086, 5.121, 6.102], [2.359, 3.887, 9.023], [0.455, 9.254, 1.155], [4.313, 10.116, 5.979], [3.461, 8.753, 10.494], [8.013, 0.295, 6.665], [2.018, 8.148, 4.695]], "O": [[5.528, 4.542, 10.374], [5.802, 7.433, 4.128], [1.523, 0.571, 8.433], [3.561, 4.047, 1.797], [6.468, 2.91, 2.12], [1.656, 3.244, 7.099], [2.305, 5.462, 10.297], [4.998, 8.769, 7.318], [1.437, 2.405, 10.256], [10.467, 5.814, 10.233], [0.81, 3.683, 4.662], [6.448, 10.01, 5.538], [2.151, 9.607, 6.273], [9.154, 5.472, 2.879], [6.389, 8.187, 1.47], [8.637, 0.164, 4.546], [0.611, 6.505, 4.942], [1.606, 7.613, 0.498], [8.0, 9.146, 7.597], [7.497, 9.664, 10.158], [3.344, 6.87, 5.865], [9.59, 8.51, 0.253], [7.508, 4.078, 8.192], [8.557, 8.406, 2.99], [8.775, 2.27, 6.306], [6.786, 2.365, 4.871], [3.683, 9.545, 4.02], [1.43, 1.48, 2.257], [8.989, 2.441, 2.702], [5.554, 3.565, 6.656], [3.006, 1.689, 4.17], [6.904, 4.995, 4.545], [10.788, 8.552, 8.659], [4.213, 10.482, 9.548], [6.226, 1.922, 10.374], [5.274, 0.872, 3.565], [2.579, 7.923, 8.751], [9.524, 4.728, 5.943], [0.74, 6.042, 7.532], [4.092, 1.183, 6.542], [3.669, 4.102, 4.673], [0.418, 0.982, 5.976], [6.79, 5.642, 1.872], [0.763, 9.056, 3.288], [10.226, 3.329, 8.436], [10.374, 8.895, 5.869], [8.325, 7.278, 5.337], [1.117, 4.752, 2.258], [3.93, 9.624, 1.508], [7.26, 0.283, 1.58], [3.514, 5.117, 7.775], [9.833, 10.448, 2.112], [8.926, 6.603, 7.987], [4.262, 6.86, 1.031], [3.847, 1.424, 1.0], [5.961, 6.405, 6.862], [3.961, 2.554, 9.345], [9.775, 1.102, 0.0], [6.584, 1.088, 7.956], [8.527, 3.686, 10.893], [1.803, 10.301, 0.029], [5.112, 7.53, 9.61], [2.986, 6.948, 3.15], [7.822, 6.578, 10.159], [9.764, 0.222, 8.084]], "Sn": [[2.506, 5.898, 1.369], [8.036, 9.391, 1.219], [2.117, 3.188, 3.096], [5.86, 2.891, 8.594], [8.774, 8.279, 9.27], [4.613, 8.138, 2.644], [3.485, 0.318, 2.682], [0.998, 6.88, 9.418], [10.638, 2.919, 6.323], [7.597, 3.901, 6.106], [4.786, 2.353, 5.072], [2.851, 0.908, 10.119], [7.328, 1.254, 3.305], [8.959, 4.941, 9.339], [10.067, 6.747, 6.371], [5.014, 3.053, 0.737], [8.118, 4.083, 1.873], [4.185, 7.002, 7.883], [0.456, 10.071, 7.282], [10.736, 1.58, 9.279], [9.868, 9.61, 3.996], [6.04, 6.454, 0.115], [7.631, 6.671, 3.49], [6.764, 8.201, 6.366]], "Zn": [[10.468, 1.413, 1.835], [6.083, 10.671, 9.32], [7.96, 1.56, 0.084], [2.216, 1.383, 6.522], [10.791, 5.183, 3.712]]}}, "run_times": ["r²SCAN response to a field in our DFT code, 4 runs (102 atoms): 29 to 33 s each on one H100."]}